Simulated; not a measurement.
{"formula": "CaAgSeBr", "space_group": "R-3m", "property": "effective masses", "method": {"name": "r²SCAN+rVV10 without spin–orbit coupling or phonons, as the bare bands' conductivity masses, averaged over each edge's carriers at 300 K", "program": "The DFT code and BoltzTraP2 26.3.1", "known_error": "In our tests against HSE06 with spin–orbit coupling, r²SCAN's mean masses were 8% off for the electrons of 12 semiconductors and 13% off for the holes of nine, which were mostly too light."}, "notes": ["A carrier's mass is the harmonic mean over directions.", "The distance to the next band is the least at one k-point, among the states within 0.1 eV of the edge.", "Spin–orbit coupling splits a degenerate valence top, and can make the holes' density-of-states mass lighter.", "The remaining notes are on the crystal's structure and ground state.", "r²SCAN+rVV10 puts Cu's and Ag's filled d levels too high, so such a compound's gap is typically 0.6 to 1.1 eV too narrow, and can close."], "values": {"electron_mass_mₑ": 0.4, "electron_masses_by_direction_mₑ": {"in the ab plane": 0.36, "along c": 0.5}, "electron_density_of_states_mass_mₑ": 0.38, "effective_density_of_conduction_states_at_300_K_per_cm3": 5.8e+18, "conduction_bottom_at": "Γ", "distance_to_the_next_conduction_band_eV": 1.06, "hole_mass_mₑ": 2.3, "hole_masses_by_direction_mₑ": {"in the ab plane": 1.7, "along c": 7.4}, "hole_density_of_states_mass_mₑ": 4.4, "effective_density_of_valence_states_at_300_K_per_cm3": 2.3e+20, "valence_top_at": "Γ", "distance_to_the_next_valence_band_eV": 0.0}, "structure": {"cell": {"a": 4.285, "c": 39.713}, "sites": [["Ag", "6c", 0, 0, 0.1865], ["Ca", "6c", 0, 0, 0.4102], ["Se", "6c", 0, 0, 0.1174], ["Br", "6c", 0, 0, 0.2947]], "relaxed_in": "r²SCAN+rVV10", "starting_structure": "a calculated one from the Alexandria database"}, "ground_state": {"method": "r²SCAN+rVV10", "program": "dft", "energy_above_hull_meV_per_atom": 20, "magnetic_order": "none"}, "notes_on_the_results": {"notes": ["Two bands meet at the valence top, to within 5 meV."]}, "run_times": {"this_property": ["r²SCAN+rVV10 single point with band energies, 4 runs (8 atoms, 64 k-points): from 7 s (bands at 1 k-point) to 19 s (bands at 84 k-points) on 4 vCPUs, summing to 49 s.", "r²SCAN+rVV10 single point with band energies, 3 runs (8 atoms, 64 k-points): from 7 s (bands at 114 k-points) to 48 s (bands at 320 k-points) on 16 vCPUs, summing to 84 s.", "BoltzTraP2, band interpolation and Boltzmann transport (8 atoms, 6 bands, 283 irreducible k-points): 13 s on 4 vCPUs (AMD EPYC).", "Together these used 27 vCPU-minutes."]}}